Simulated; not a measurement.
{"formula": "Zn2OS", "space_group": "I-42d", "property": "band gap", "method": {"name": "HSE06, without phonons or spin–orbit coupling, but for the values that name the coupling", "program": "dft", "known_error": "In our tests on 150 semiconductors to which it gave 1 to 4 eV, HSE06 missed the measured gap by 0.3 eV on average, and was up to about 1 eV too narrow in ionic ones."}, "values": {"band_gap_eV": 2.56, "gap_type": "direct", "valence_top_at": "Γ", "conduction_bottom_at": "Γ", "least_direct_gap_eV": 2.56, "band_gap_with_spin_orbit_eV": 2.56}, "measured": ["Measured on ZnO0.5S0.5 (alloy): band gap 2.6 eV (film).", "Measured on ZnO0.5S0.5 (alloy): band gap 2.6 eV (films by pulsed laser deposition and ALD)."], "structure": {"cell": {"a": 4.958, "c": 9.901}, "sites": [["Zn", "8d", 0.1943, 0.25, 0.125], ["O", "4a", 0, 0, 0], ["S", "4b", 0, 0, 0.5]], "relaxed_in": "r²SCAN", "starting_structure": "a calculated one from the Open Quantum Materials Database"}, "ground_state": {"method": "r²SCAN", "program": "dft", "energy_above_hull_meV_per_atom": 65, "band_gap_eV": 1.72, "magnetic_order": "none"}, "notes_on_the_results": {"notes": ["Spin–orbit coupling doesn't change the gap in r²SCAN on this structure, and so is taken not to change HSE06's."]}, "run_times": {"this_property": ["HSE06 single point with band energies (8 atoms, 75 k-points, bands at 1 k-point): 17 s on 16 vCPUs (AMD EPYC).", "r²SCAN+SOC single point with band energies (8 atoms, 75 k-points, with a search for the band edges over many further k-points): 13 s on 16 vCPUs (AMD EPYC).", "Together these used 8.0 vCPU-minutes.", "Of these, the runs added for a study of the band edges with spin–orbit coupling (methods run: r²SCAN+SOC) used 3.5 vCPU-minutes.", "A calculation may also rest on runs that weren't added for it."]}}